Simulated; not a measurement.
{"formula": "TiCrMnAl", "space_group": "F-43m", "property": "magnetic ground state among collinear orders", "method": {"name": "r²SCAN", "program": "dft", "known_error": "On metals of V to Ni other than oxides and halides in our tests, it told rightly whether a magnet has a net moment or is an antiferromagnet in 82 of 96, made strong magnets' net moments 14% too large on average, and gave moments to 13 of 22 that have no magnetic order. Its competing phases and elements may have used any of our builds. Put on one zero, their energies agreed within 0.13 meV per atom in nine of ten, but about one magnetic run in fifty ended in another state."}, "notes": ["The moments are spins alone, and a site's is that within a sphere whose radius is about 0.4 of its atom's shortest bond.", "Moments that are too large can reverse the polarisation's sign, as they do in iron.", "r²SCAN puts the magnetic metals Cr, Fe and Co too low in energy beside many of their compounds, so one that has been made can seem unstable, most of all where that element is among its competing phases.", "In our tests r²SCAN made most magnetic metals' net moments too large, a few by over half. A weak moment can be several times too large, and even a large one may not be real."], "caution": "Some of these results are doubtful; see the notes after them.", "values": {"magnetic_order": "ferrimagnetic", "kind_of_order_is_decided_in_this_method": false, "net_moment_μB_per_formula_unit": 2.49, "magnetisation_T": 0.52, "site_moments_μB": {"Ti": -0.47, "Cr": [2.74, 2.6], "Mn": [1.45, -3.45], "Al": -0.04}, "spin_polarisation_at_fermi_level_percent": -89, "list_of_orders": [{"order": "parallel spins on Cr and Mn with Ti opposed (2.5 μB on Mn)", "energy_meV_per_magnetic_atom": 0}, {"order": "the ground state's order (spins opposed in 1/4 of the Cr–Mn pairs at 3.03 Å and none of the Cr–Cr pairs at 4.28 Å)", "energy_meV_per_magnetic_atom": 10.9}, {"order": "spins opposed in half of the Cr–Mn pairs at 3.03 Å and 2/3 of the Cr–Cr pairs at 4.28 Å (2.7 μB on Mn)", "energy_meV_per_magnetic_atom": 64}, {"order": "Cr opposed to Mn (spins opposed in all of the Cr–Mn pairs at 3.03 Å and none of the Cr–Cr pairs at 4.28 Å) (1.7 μB on Cr and 3.1 μB on Mn)", "energy_meV_per_magnetic_atom": 345}]}, "structure": {"cell": {"a": 6.049}, "sites": [["Ti", "4a", 0, 0, 0], ["Cr", "4c", 0.25, 0.25, 0.25], ["Mn", "4d", 0.75, 0.75, 0.75], ["Al", "4b", 0.5, 0.5, 0.5]], "relaxed_in": "r²SCAN", "starting_structure": "a calculated one from the Open Quantum Materials Database"}, "ground_state": {"method": "r²SCAN", "program": "dft", "energy_above_hull_meV_per_atom": 75}, "notes_on_the_results": {"notes": ["By their coarse meshes of k-points, the list's energies can be several meV off.", "The polarisation is averaged over about 0.1 eV, and is negative since it favours the minority spin.", "The magnetic order is undecided, since the lowest states are too close to rank with confidence. One of them has a net moment of 3.9 μB per formula unit, and the values are for another. Spins are opposed in 1/4 of the Cr–Mn pairs at 3.02 Å and in none of the Cr–Cr pairs at 4.28 Å.", "This is the lowest state found from 17 collinear starts. The list's distances and energies, per Cr or Mn atom, are from rougher runs with fewer k-points, on the structure relaxed from parallel spins. With the two compared states relaxed and with the full k-points, this state lies 2.5 meV per Cr or Mn atom below the state whose large Cr and Mn spins are parallel. The list leaves out further states, from +90 up.", "In its magnetic order, a distortion shifts atoms by up to 0.05 Å, which is averaged out in the structure that is given.", "It isn't a half-metal: the majority spin has a gap of 0.27 eV, but the Fermi level lies 0.07 eV below it."]}}